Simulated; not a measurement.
{"formula": "Sr2CoWO6", "space_group": "C2/m", "property": "phonon spectrum", "method": {"name": "harmonic phonons by finite displacements in r²SCAN+U", "program": "Our DFT code for the forces and phonopy 4.13 for the dynamical matrices, with our own scripts for the force constants, their interpolation and the sums", "known_error": "In our tests of r²SCAN, 11 of 136 crystals with a measured structure had an imaginary mode, and in 7 crystals whose lowest mode was at 20i to 73i cm⁻¹, VASP's lay within 9 cm⁻¹ of it. Those tests had phonopy's usual interpolation, and not this one, which hasn't been tested against measurement. It's least sure for the softest sound waves, which it can make too stiff or too soft, above all in layers, chains or molecules."}, "notes": ["The force constants are from frozen waves at 6 distinct wavevectors, on a superlattice that is at least 11 Å across.", "The LO–TO splitting is from Born charges and ε∞ found by perturbation theory in our DFT code with PBEsol+U, on the crystal as relaxed in PBEsol+U, with a U of 3.32 eV on Co and 6.2 eV on W, so the longitudinal modes and the highest frequency are less sure than the rest.", "The zone's boundary is listed only where a wave doubles the cell.", "A negative frequency is an imaginary one.", "Wavevectors q are in the reciprocal axes of the conventional cell.", "The values leave out spin–orbit coupling.", "The remaining notes are on the crystal's structure and ground state.", "A measured crystal that otherwise matches it is reported with a distortion to a lower symmetry, which the calculated one lacks.", "In our tests on oxides, the gap in r²SCAN with a U missed measured ones by 0.5 eV on average, and was about as often too wide as too narrow.", "r²SCAN+U can choose the wrong magnetic order, or give one to a crystal that really has none.", "With a U, an order of the d orbitals can distort a crystal far more than it really does."], "caution": "Some of these results are doubtful; see the notes after them.", "values": {"has_imaginary_modes": true, "most_imaginary_frequency_cm-1": -50, "most_imaginary_at": "q = (1, 0, 0)", "highest_frequency_cm-1": 843, "optical_frequencies_at_gamma_cm-1": [46, 63, 123, 131, 134, 135, 142, 154, 189, 219, 233, 240, 242, 259, 290, 295, 311, 316, 427, 442, 452, 589, 592, 606, 607, 623, 843], "frequencies_at_zone_boundary_cm-1": {"q = (1, 0, 0)": [-50, 79, 84, 101, 117, 126, 134, 136, 147, 157, 205, 207, 210, 235, 257, 260, 286, 292, 363, 380, 384, 409, 442, 471, 582, 601, 606, 623, 745, 824], "q = (1, 0, 1/2)": [60, 79, 88, 103, 110, 117, 130, 144, 151, 169, 171, 199, 201, 230, 240, 249, 253, 310, 322, 331, 407, 423, 443, 476, 536, 548, 640, 644, 770, 831], "q = (1/2, 1/2, 0)": [64, 80, 94, 97, 112, 131, 137, 152, 162, 169, 181, 209, 232, 238, 240, 250, 255, 283, 327, 348, 413, 426, 430, 458, 537, 545, 640, 649, 770, 830], "q = (0, 0, 1/2)": [66, 83, 88, 98, 108, 121, 124, 135, 158, 174, 178, 194, 202, 231, 238, 253, 278, 284, 322, 344, 410, 425, 449, 471, 535, 541, 642, 644, 773, 831], "q = (1/2, 1/2, 1/2)": [80, 82, 86, 96, 103, 116, 130, 132, 138, 176, 207, 218, 224, 234, 239, 258, 274, 300, 369, 375, 392, 397, 444, 468, 587, 603, 607, 617, 749, 822]}, "dispersion_cm-1": {"(ζ, 0, 0)": {"ζ = 0": [0, 0, 0, 46, 63, 123, 131, 135, 142, 152, 155, 189, 229, 233, 242, 251, 259, 294, 295, 316, 425, 427, 442, 452, 589, 592, 606, 622, 737, 843], "ζ = 1/2*": [-32, 65, 84, 105, 111, 117, 128, 134, 140, 151, 161, 209, 229, 233, 238, 251, 276, 293, 314, 341, 415, 434, 438, 457, 584, 587, 604, 620, 748, 838], "ζ = 1": [-50, 79, 84, 101, 117, 126, 134, 136, 147, 157, 205, 207, 210, 235, 257, 260, 286, 292, 363, 380, 384, 409, 442, 471, 582, 601, 606, 623, 745, 824]}, "(0, ζ, 0)": {"ζ = 0": [0, 0, 0, 46, 63, 131, 134, 135, 142, 149, 154, 189, 219, 234, 240, 253, 259, 290, 311, 316, 414, 427, 442, 452, 589, 592, 607, 623, 736, 843], "ζ = 1/2*": [67, 75, 95, 104, 123, 124, 137, 145, 156, 164, 185, 216, 219, 226, 243, 271, 278, 288, 332, 336, 395, 430, 443, 454, 547, 584, 602, 649, 763, 829], "ζ = 1": [-50, 79, 84, 101, 117, 126, 134, 136, 147, 157, 205, 207, 210, 235, 257, 260, 286, 292, 363, 380, 384, 409, 442, 471, 582, 601, 606, 623, 745, 824]}, "(0, 0, ζ)": {"ζ = 0": [0, 0, 0, 46, 63, 123, 131, 135, 139, 142, 163, 189, 233, 238, 242, 248, 259, 293, 295, 312, 427, 442, 442, 452, 589, 592, 606, 610, 742, 843], "ζ = 1/4*": [45, 53, 93, 101, 103, 120, 123, 130, 134, 139, 149, 204, 228, 241, 243, 245, 269, 290, 302, 327, 420, 436, 446, 462, 557, 560, 630, 632, 754, 840], "ζ = 1/2": [66, 83, 88, 98, 108, 121, 124, 135, 158, 174, 178, 194, 202, 231, 238, 253, 278, 284, 322, 344, 410, 425, 449, 471, 535, 541, 642, 644, 773, 831]}}, "density_of_states": {"bin_width_cm-1": 50, "percent_of_modes": [1, 11, 16, 8, 14, 8, 6, 4, 7, 5, 1, 5, 7, 0, 0, 3, 3], "percent_imaginary": 0.1}, "mean_frequency_cm-1": null, "zero_point_energy_meV_per_atom": null, "vibrational_entropy_J_per_K_mol_atoms": null, "isochoric_heat_capacity_J_per_K_mol_atoms": null}, "measured": ["Measured on Sr2CoWO6 (I4/m): highest zone-centre phonon 850 cm⁻¹ (powder, 295 K, unpolarised Raman scattering)."], "structure": {"cell": {"a": 9.717, "b": 5.596, "c": 5.647, "beta": 125.52}, "sites": [["Sr", "4i", 0.2512, 0, 0.7556], ["Co", "2a", 0, 0, 0], ["W", "2d", 0, 0.5, 0.5], ["O", "4i", 0.2608, 0, 0.3175], ["O", "8j", 0.03, 0.2595, 0.7683]], "relaxed_in": "r²SCAN+U (U = 2.3 eV on Co and 3 eV on W)", "starting_structure": "a calculated one from the Materials Project"}, "ground_state": {"method": "r²SCAN+U", "program": "our DFT code", "energy_above_hull_meV_per_atom": 0, "magnetic_order": "antiferromagnetic"}, "notes_on_the_results": {"notes": ["For the interpolation, each force constant, apart from the dipoles' part, which is summed by Ewald's method, is shared among its pair's periodic images, with weights that fall as the seventh power of their distance, and the shares are then adjusted to meet Born and Huang's conditions of rotational invariance and zero stress. That leaves the modes at the superlattice's own wavevectors as they were calculated.", "There are imaginary modes at 1 of the 6 wavevectors that were calculated. The lowest calculated mode is 50i cm⁻¹ at the zone-boundary point q = (1, 0, 0). It has 60% of its kinetic energy on O and 40% on Sr. O moves furthest. So the crystal would distort at 0 K, unless zero-point motion prevents it. Heat can make such a structure stable, which harmonic phonons can't show.", "The optical frequencies at Γ are without the shift of the longitudinal modes, which takes none above the highest.", "The sums over the modes don't count as values, since they need every mode to be real. With every imaginary mode, which is 0.1% of all, taken as a real one of the same size, the sums over the zone give a mean frequency of 314 cm⁻¹, a zero-point energy of 58.5 meV per atom, and at 298 K an entropy of 23.3 and a heat capacity of 20.0 J/(K·mol of atoms). The lowest gap in the spectrum runs from 476 to 535 cm⁻¹.", "The forces are those of its calculated antiferromagnetic order at 0 K.", "Its d or f orbitals are ordered, and how its modes split depends on which of their states the search found.", "The dispersion's lines are in the reciprocal axes of the conventional cell, and run from Γ up to the wave that doubles the primitive cell. A point with * is interpolated, which is least sure for the lowest branches, and can make a real mode imaginary, or an imaginary one real. At ζ = 0 the longitudinal modes have their shift for that direction.", "The remaining notes are on the crystal's structure and ground state.", "The crystal's relaxation began in space group Fm-3m with 10 atoms in the primitive cell, and didn't keep that symmetry."]}, "run_times": {"this_property": ["Our DFT code, r²SCAN+U single point, 85 runs (spin-polarised): from 17 s (20 atoms, 64 k-points) to 1.8 min (40 atoms, 32 k-points) on 16 vCPUs (AMD EPYC), summing to 86 min.", "Our DFT code, PBEsol+U single point, 4 runs (20 atoms, spin-polarised): from 9 s (24 k-points, light settings) to 23 s (32 k-points) on 4 vCPUs (AMD EPYC), summing to 62 s.", "Our DFT code, PBEsol+U single point (20 atoms, 192 k-points, spin-polarised): 17 s on 16 vCPUs (AMD EPYC).", "Our DFT code, PBEsol+U search for the lowest filling of the orbitals, 2 runs (20 atoms, 15 k-points, spin-polarised, light settings): 9 to 58 s each on 4 vCPUs (AMD EPYC).", "Our DFT code, PBEsol+U relaxation (20 atoms, 32 k-points, spin-polarised, 5 steps): 15 s on 16 vCPUs (AMD EPYC).", "Our DFT code, PBEsol+U single point with band energies, 3 runs (20 atoms, 192 k-points, spin-polarised): from 17 s (bands at 10 k-points) to 32 s (bands at 91 k-points) on 16 vCPUs (AMD EPYC), summing to 71 s.", "Our DFT code, PBEsol+U DFPT permittivity and Born charges with their ground state (20 atoms, 64 k-points, further k-points of its own for the field's response, spin-polarised): 2.1 min on 16 vCPUs (AMD EPYC).", "phonopy, phonon spectrum and thermal properties from given force constants (10 atoms): 6 s on 4 vCPUs (AMD EPYC).", "phonopy, phonon spectrum and thermal properties from given force constants (10 atoms): 43 s on 1 vCPU (Intel Xeon).", "phonopy, phonon density of states from given force constants (10 atoms): 19 s on 1 vCPU (Intel Xeon).", "phonopy, phonon dispersion from given force constants (10 atoms): 1 s on 1 vCPU (Intel Xeon).", "Together these used 24 vCPU-hours."]}}